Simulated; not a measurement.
{"formula": "Sc2VMoO6", "space_group": "R3", "property": "band gap and magnetic moments under pressure", "method": {"name": "r²SCAN+U (U = 1 eV on V and 2.7 eV on Mo), from cells of slightly less and more volume with the shape and atoms relaxed, at 0 K", "program": "our DFT code", "known_error": "In our tests of r²SCAN on nine mostly stiff crystals without moments, the gap's dE/d ln V was on average 1.0 eV from the measured one and its dE/dP 7 meV per GPa, though a soft crystal's error per GPa can be many times that, and those tests say nothing of a magnet's slopes."}, "notes": ["The remaining notes are on the crystal's structure and ground state.", "In r²SCAN+U, our DFT code puts Mo₂O₃, of which our lists have no measured sample, 0.2 eV per Mo below a mixture of Mo and MoO₂, with the metal at its fitted energy. VASP, whose U acts on other orbitals, puts it 0.1 eV above. So the energy of a reaction in which trivalent Mo changes its valence is unsure by a few tenths of an eV per Mo, which can bear on the energy above the hull.", "The gap in r²SCAN+U may be too narrow, but a U on Mo or W can also open a gap in a crystal that is really a metal.", "r²SCAN+U can choose the wrong magnetic order, or give one to a crystal that really has none."], "caution": "Some of these results are doubtful; see the notes after them.", "structure": {"cell": {"a": 5.271, "c": 14.189}, "sites": [["Sc", "3a", 0, 0, 0], ["Sc", "3a", 0, 0, 0.499], ["V", "3a", 0, 0, 0.7058], ["Mo", "3a", 0, 0, 0.2056], ["O", "9b", -0.002, 0.7056, 0.6094], ["O", "9b", 0.033, 0.3512, 0.7732]], "relaxed_in": "r²SCAN+U (U = 1 eV on V and 2.7 eV on Mo)", "starting_structure": "a calculated one from the Alexandria database"}, "values": {"gap_slope_with_pressure_meV_per_GPa": -4.0, "gap_slope_with_log_volume_eV": 0.79, "least_direct_gap_slope_with_log_volume_eV": 0.96, "log_moment_slope_with_log_volume": 0.23, "hydrostatic_bulk_modulus_GPa": 200}, "ground_state": {"method": "r²SCAN+U", "program": "our DFT code", "energy_above_hull_meV_per_atom": 32, "band_gap_eV": 1.68, "magnetic_order": "antiferromagnetic"}, "notes_on_the_results": {"notes": ["With 2% less and more volume (steps of 0.02 in ln V), and the shape and atoms relaxed, in the same magnetic order, the pressure changes by +4.16 and −3.83 GPa, which is a bulk modulus of 200 GPa. Each 1% of volume changes a by 0.28% and c by 0.44%.", "The r²SCAN+U gap changes by −17 meV when squeezed and by +15 meV when stretched, so dE/d ln V is 0.79 eV and dE/dP is −4.0 meV per GPa.", "The least direct gap changes by −20 meV when squeezed and by +18 meV when stretched, so its dE/d ln V is 0.96 eV and its dE/dP is −4.8 meV per GPa.", "The integral of the spin density's size, which is 0.50 μB per atom, changes by −0.45% when squeezed and by +0.45% when stretched, so d ln m/d ln V is 0.23.", "A slope of under 1 eV in the volume is within the method's error, so even its sign is unsure."]}, "run_times": {"this_property": ["Our DFT code, r²SCAN+U relaxation in a fixed cell, 5 runs (20 atoms, 196 k-points, spin-polarised): from 21 s (1 step) to 56 s (5 steps) on 16 vCPUs (AMD EPYC), summing to 3.4 min.", "Our DFT code, r²SCAN+U single point with band energies, 3 runs (20 atoms, 196 k-points, bands at 31 k-points, spin-polarised): 23 to 27 s each on 16 vCPUs (AMD EPYC), summing to 76 s.", "Together these used 74 vCPU-minutes."]}}